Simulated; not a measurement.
{"formula": "C14H30N2O14", "space_group": "P-1", "property": "effective masses", "method": {"name": "r²SCAN+rVV10 without spin–orbit coupling or phonons, as the bare bands' conductivity masses, averaged over each edge's carriers at 300 K", "program": "The DFT code and BoltzTraP2 26.3.1"}, "notes": ["A carrier's mass is the harmonic mean over directions.", "The distance to the next band is the least at one k-point, among the states within 0.1 eV of the edge.", "Values are capped at 50 mₑ. A heavier mass is only rough, and the interpolation's noise can make it far too light.", "Coordinates of k are in the reciprocal axes of the conventional cell.", "The remaining notes are on the crystal's structure and ground state.", "In a crystal of molecules, the gap in r²SCAN+rVV10 was typically 35 to 45% narrower than by G₀W₀ in our tests."], "structure": {"cell": {"a": 7.254, "b": 8.195, "c": 8.304, "alpha": 96.91, "beta": 106.25, "gamma": 91.15}, "sites": [["C", "2i", 0.0246, 0.4207, 0.3251], ["C", "2i", 0.0291, 0.0618, 0.676], ["C", "2i", 0.1702, 0.9664, 0.4459], ["C", "2i", 0.2358, 0.4391, 0.3316], ["C", "2i", 0.2554, 0.3669, 0.1587], ["C", "2i", 0.3706, 0.1197, 0.7098], ["C", "2i", 0.4675, 0.3546, 0.1664], ["H", "2i", 0.0326, 0.1669, 0.7708], ["H", "2i", 0.0727, 0.9539, 0.7394], ["H", "2i", 0.099, 0.8417, 0.0043], ["H", "2i", 0.1407, 0.2063, 0.5336], ["H", "2i", 0.194, 0.4519, 0.0681], ["H", "2i", 0.2328, 0.5132, 0.7811], ["H", "2i", 0.2202, 0.856, 0.5023], ["H", "2i", 0.2377, 0.1229, 0.096], ["H", "2i", 0.2678, 1.0073, 0.3783], ["H", "2i", 0.2791, 0.5708, 0.3535], ["H", "2i", 0.3099, 0.8387, -0.004], ["H", "2i", 0.3724, 0.2197, 0.8086], ["H", "2i", 0.3821, 0.4226, 0.5668], ["H", "2i", 0.4044, 0.0055, 0.7638], ["H", "2i", 0.4723, 0.1504, 0.6424], ["O", "2i", 0.0323, 0.6703, 0.5898], ["O", "2i", 0.0874, 0.4933, 0.7805], ["O", "2i", 0.1522, 0.2126, 0.1054], ["O", "2i", 0.2294, 0.8848, 0.0649], ["O", "2i", 0.3505, 0.3534, 0.4565], ["O", "2i", 0.4282, 0.5121, 0.7775], ["O", "2i", 0.4793, 0.7797, 0.8838], ["N", "2i", 0.1756, 0.0983, 0.5879]], "relaxed_in": "r²SCAN+rVV10", "starting_structure": "a measured one from the Crystallography Open Database"}, "values": {"electron_mass_mₑ": 8.6, "electron_masses_by_direction_mₑ": {"at 6° from c": 3.8, "at 7° from the normal to the bc plane": 14, "at 2° from the normal to the ac plane": "over 50"}, "electron_density_of_states_mass_mₑ": 10, "effective_density_of_conduction_states_at_300_K_per_cm3": 8.1e+20, "conduction_bottom_at": "near k = (0.22, −0.48, 0.4)", "distance_to_the_next_conduction_band_eV": 0.32, "hole_mass_mₑ": 4.2, "hole_masses_by_direction_mₑ": {"along a": 1.5, "at 21° from [011]": "over 50", "at 18° from [01−1]": "over 50"}, "hole_density_of_states_mass_mₑ": 7.2, "effective_density_of_valence_states_at_300_K_per_cm3": 4.8e+20, "valence_top_at": "zone-boundary point k = (0.5, 0, 0)", "distance_to_the_next_valence_band_eV": 0.04}, "ground_state": {"method": "r²SCAN+rVV10", "program": "dft", "energy_above_hull_meV_per_atom": 148, "magnetic_order": "none"}, "notes_on_the_results": {"notes": ["Electrons, whose edge lies at a point near k = (0.22, −0.48, 0.4): 3.79 mₑ at 6° from c, 14.1 at 7° from the normal to the bc plane and 80 at 2° from the normal to the ac plane, with a harmonic mean of 8.64. Their density-of-states mass, with all bands and valleys, is 10.1 mₑ. At the edge's own wavevector, the next band lies 0.59 eV higher. Among the states within 0.1 eV of the edge, that vertical distance falls to about 0.32 eV.", "Holes, whose edge lies at the zone-boundary point k = (0.5, 0, 0): 1.46 mₑ along a, 60 at 21° from [011] and 110 at 18° from [01−1], with a harmonic mean of 4.21. Their density-of-states mass, with all bands and valleys, is 7.18 mₑ. At the edge's own wavevector, the next band lies 0.14 eV lower. Among the states within 0.1 eV of the edge, that vertical distance falls to about 0.04 eV."], "on_the_method": {"known_error": "We have no test on crystals of molecules or on bands as narrow as its electrons' and holes', whose masses depend strongly on the functional, and whose real carriers often hop as small polarons."}}, "run_times": {"this_property": ["r²SCAN+rVV10 single point with band energies, 6 runs (60 atoms, 24 k-points): from 7 s (bands at 1 k-point) to 41 s (bands at 320 k-points) on 16 vCPUs, summing to 2.3 min.", "BoltzTraP2, band interpolation and Boltzmann transport (60 atoms, 6 bands, 328 irreducible k-points): 6 s on 4 vCPUs (AMD EPYC).", "Together these used 37 vCPU-minutes."]}}